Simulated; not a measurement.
{"formula": "CoNi2AuAl4", "space_group": "R-3m", "property": "Mössbauer parameters", "of": {"nucleus": "197Au"}, "method": {"name": "r²SCAN", "program": "dft", "known_error": "Those of linear gold(I) were 11 to 38% too small, and those of square-planar gold(III) up to 1.9 mm/s off, most of all where the measured one is near zero. These runs use the DFT code's usual PAW data, as the ground state did."}, "notes": ["The hyperfine field rests on the calculated magnetic order, leaves out its orbital and dipolar parts, which can be as large, and isn't given as a value. It has hardly been tested at this nucleus, and may be several times off.", "Spin–orbit coupling is left out, which can move the gradients at and beside Au. In our tests it moved some heavy elements' by next to nothing, and Bi's in Bi₂Se₃ by over half.", "The gradients are those of the magnetic state, whose order, uneven filling of the orbitals or slight distortion can give a site a gradient or an asymmetry that the structure's symmetry forbids.", "The line was fitted to shifts from −1.47 to +2.45 mm/s, so one outside that range may be further off.", "The remaining notes are on the crystal's structure and ground state.", "r²SCAN puts the magnetic metals Cr, Fe and Co too low in energy beside many of their compounds, so one that has been made can seem unstable, most of all where that element is among its competing phases.", "r²SCAN can give a metal moments that are too large, or that the real one lacks, and can choose the wrong order."], "structure": {"cell": {"a": 4.138, "c": 20.762}, "sites": [["Co", "3a", 0, 0, 0], ["Ni", "6c", 0, 0, 0.2548], ["Au", "3b", 0, 0, 0.5], ["Al", "6c", 0, 0, 0.117], ["Al", "6c", 0, 0, 0.3707]], "relaxed_in": "r²SCAN", "starting_structure": "a calculated one from the Alexandria database"}, "values": {"sites": {"Au": {"isomer_shift_mm_per_s": null, "quadrupole_splitting_mm_per_s": 0.36, "Vzz_1e21_V_per_m2": 3.42, "asymmetry": 0, "Vzz_axis": "along c (towards a neighbouring Al)", "contact_hyperfine_field_T": null}}}, "ground_state": {"method": "r²SCAN", "program": "dft", "energy_above_hull_meV_per_atom": 74, "magnetic_order": "antiferromagnetic"}, "notes_on_the_results": {"notes": ["The parameters are for atoms at rest. Velocities are for the γ ray of 77.3 keV. The splitting has the sign of eQVzz, for the ground level's tabulated quadrupole moment Q of +547 mb (Stone, IAEA, INDC(NDS)-0833, 2021).", "At Au the isomer shift comes out as +3.98 mm/s.", "At Au, a coarser mesh of k-points changes the quadrupole splitting by 0.02 mm/s.", "At Au the calculation gives a contact hyperfine field of zero.", "By Löwdin's projections in the DFT code, Au's d orbitals hold 9.55 electrons, and dxy + dx²−y² − (dxz + dyz)/2 − dz² is 0.00, with z along the axis of Vzz. These counts move charge from anions to cations, so they compare only between sites with like neighbours, and to about 0.03 electron. A positive imbalance makes Vzz more positive, but uneven p orbitals, which aren't counted, often outweigh it.", "The isomer shift is against a source in Pt, from the density at the nucleus by a straight line that is fitted to the measured shifts of 12 sites. It misses those by nearly a fifth of their range, so the shift isn't given as a value."]}, "run_times": {"this_property": ["r²SCAN single point with electric field gradients (16 atoms, 1,024 k-points, spin-polarised): 3.6 min on 16 vCPUs (Intel Xeon).", "r²SCAN single point with electric field gradients on a coarser k-mesh as a check (16 atoms, 432 k-points, spin-polarised): 61 s on 4 vCPUs (Intel Xeon).", "r²SCAN single point (16 atoms, 432 k-points, spin-polarised): 13 s on 16 vCPUs (AMD EPYC).", "Together these used 65 vCPU-minutes."]}}